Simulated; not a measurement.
{"formula": "SrCdP2O7", "space_group": "P2_1/c", "property": "refractive index and optical absorption", "method": {"name": "r²SCAN by independent particles, moved to HSE06's gap, without excitons, local fields, phonons or spin–orbit coupling", "program": "dft", "known_error": "In our tests on 54 crystals with direct gaps over 1.2 eV, it missed the refractive index measured below the gap by 3% on average, while Abbe numbers were about a quarter too high, and absorption near the edge was often only half the measured."}, "notes": ["The remaining notes are on the crystal's structure and ground state.", "The gap in r²SCAN is typically 20 to 30% too narrow, by our tests."], "values": {"refractive_index_at_long_wavelengths": 1.64, "electronic_permittivity": 2.68, "refractive_index_at_589_nm": 1.65, "refractive_index_at_589_nm_by_polarisation": {"nearly perpendicular to the ab plane": 1.65, "along b": 1.65, "at 9° from a": 1.66}, "birefringence_at_long_wavelengths": 0.012, "birefringence_at_589_nm": 0.012, "abbe_number": 71, "onset_of_direct_absorption_at_1_per_μm_eV": 6.55, "onset_above_band_gap_eV": 0.86, "onset_of_direct_absorption_at_10_per_μm_eV": 7.35, "direct_absorption_at_589_nm_per_μm": 0, "efficiency_of_an_ideal_solar_cell_0.5_μm_thick_by_direct_absorption_percent": 0.0}, "structure": {"cell": {"a": 5.447, "b": 8.568, "c": 14.009, "beta": 112.87}, "sites": [["Sr", "4e", 0.0115, 0.1723, 0.2293], ["Cd", "4e", 0.2824, 0.6419, 0.5953], ["P", "4e", 0.3236, 0.2149, 0.0251], ["P", "4e", 0.4317, 0.0314, 0.6727], ["O", "4e", 0.1307, 0.208, 0.9126], ["O", "4e", 0.219, 0.1172, 0.0932], ["O", "4e", 0.2281, 0.0564, 0.7205], ["O", "4e", 0.3028, 0.6111, 0.7652], ["O", "4e", 0.3162, 0.1065, 0.5582], ["O", "4e", 0.3899, 0.672, 0.4567], ["O", "4e", 0.4848, 0.6382, 0.1572]], "relaxed_in": "r²SCAN", "starting_structure": "a calculated one from the Materials Project"}, "ground_state": {"method": "r²SCAN", "program": "dft", "energy_above_hull_meV_per_atom": 0, "magnetic_order": "none"}, "notes_on_the_results": {"notes": ["Every transition is moved up by 1.17 eV, which makes the least direct gap 5.68 eV, as in HSE06. That is also its band gap.", "The transition across r²SCAN's least direct gap, at Γ, is forbidden or nearly so: its Kane energy 2|p|²/m is under 0.01 eV. The first transition at that point whose mean Kane energy is 1 eV or more lies 1.48 eV higher.", "Direct absorption that is under 1 per μm, but can still matter in a thick piece, begins at the least direct gap of 5.68 eV.", "Some polarisation reaches 1 per μm at 6.43 eV, and at 6.84 eV all of them do, a spread of 0.41 eV. The first polarisation lies at 15° from a and the last along b, 90° apart.", "Up to 13 eV, the mean ε₂, smoothed by 0.1 eV, has peaks of 1.1 at 8.3 eV and 3.3 at 11.6 eV.", "The onsets share the error of HSE06's gap. In our tests on crystals other than halides to which it gave 4 to 6 eV, HSE06 missed 14 measured band gaps by 0.4 eV on average, nearly always too narrow, and 28 edges of absorption by as much, either way."]}, "run_times": {"this_property": ["HSE06 single point with band energies (44 atoms, 18 k-points, bands at 6 k-points): 38 s on 32 vCPUs (AMD EPYC).", "r²SCAN single point with independent-particle optics (44 atoms, 30 k-points, 314 bands, k·p interpolation between the k-points): 67 s on 16 vCPUs (AMD EPYC).", "r²SCAN single point with independent-particle optics (44 atoms, 30 k-points, 1 k-point for the optics, 102 empty bands): 26 s on 16 vCPUs (AMD EPYC).", "Together these used 45 vCPU-minutes."]}}